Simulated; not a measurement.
{"formula": "Ca12Al14O33", "space_group": "I-4", "property": "relaxed structure and ground state", "method": {"name": "PBEsol", "program": "dft", "in_general": "The crystal is relaxed with density functional theory in a plane-wave PAW code, using PBEsol, a GGA functional, with spin. DFT starts from a learned potential's guess (PET-MAD or PET-OMat) where that lies near the starting structure, and from the starting structure too where the guess goes far. A few collinear magnetic orders are tried wherever a moment survives, and the relaxation keeps the starting symmetry unless such an order lowers it. All this is at 0 K, for perfectly ordered crystals, without zero-point energy, spin–orbit coupling, a Hubbard U or long-range dispersion forces.", "caveats": ["The real crystal has an extra oxide ion in a sixth of its cages, at random. This is an ordered model of it."]}, "structure": {"cell": {"a": 11.993, "c": 11.892}, "sites": [["Ca", "4e", 0, 0, 0.3221], ["Ca", "4f", 0, 0.5, 0.5135], ["Ca", "8g", 0.1123, 0.2472, 0.1232], ["Ca", "8g", 0.1347, 0.7536, 0.6234], ["Al", "2a", 0, 0, 0], ["Al", "2c", 0, 0.5, 0.25], ["Al", "8g", 0.0167, 0.7693, 0.8572], ["Al", "8g", 0.0178, 0.7308, 0.3929], ["Al", "8g", 0.1258, 0.2502, 0.6259], ["O", "2b", 0, 0, 0.5], ["O", "8g", 0.0348, 0.1905, 0.7232], ["O", "8g", 0.0364, 0.3093, 0.526], ["O", "8g", 0.0587, 0.5971, 0.3416], ["O", "8g", 0.0616, 0.8934, 0.9211], ["O", "8g", 0.0676, 0.3186, 0.9371], ["O", "8g", 0.0702, 0.1933, 0.307], ["O", "8g", 0.148, 0.712, 0.8147], ["O", "8g", 0.1538, 0.7792, 0.4286]], "relaxed_in": "PBEsol", "starting_structure": "a calculated one from the Alexandria database", "before_relaxation": {"space_group": "I-4", "cell": {"a": 12.117, "c": 12.015}, "sites": [["Ca", "4e", 0, 0, 0.3227], ["Ca", "4f", 0, 0.5, 0.5141], ["Ca", "8g", 0.1116, 0.2468, 0.1232], ["Ca", "8g", 0.1354, 0.7535, 0.6234], ["Al", "2a", 0, 0, 0], ["Al", "2c", 0, 0.5, 0.25], ["Al", "8g", 0.0167, 0.7694, 0.857], ["Al", "8g", 0.0179, 0.7304, 0.3927], ["Al", "8g", 0.1258, 0.2504, 0.6257], ["O", "2b", 0, 0, 0.5], ["O", "8g", 0.0352, 0.1921, 0.7234], ["O", "8g", 0.037, 0.3082, 0.5253], ["O", "8g", 0.0578, 0.5972, 0.3412], ["O", "8g", 0.0599, 0.8933, 0.9209], ["O", "8g", 0.0672, 0.3179, 0.9366], ["O", "8g", 0.0697, 0.1941, 0.3074], ["O", "8g", 0.1475, 0.7116, 0.8161], ["O", "8g", 0.1533, 0.7797, 0.4272]]}}, "values": {"volume_Å3_per_atom": 14.5, "density_g_per_cm3": 2.69, "formation_energy_eV_per_atom": -3.072, "band_gap_eV": 2.06, "least_direct_gap_eV": 2.06, "magnetic_order": "none"}, "notes_on_the_results": {"notes": ["Relaxed Ca₁₂Al₁₄O₃₃: space group I-4, 59 atoms in the primitive cell, 14.50 Å³ per atom, 2.69 g/cm³", "Neighbours: Ca1 has 5 O (1 at 2.12, 2 at 2.38 and 2 at 2.47 Å) [distorted CaO₅ square pyramid; 2 more O at 3.25 Å]. Ca2, Ca3 and Ca4 have 6 O at 2.29 to 2.53 Å [distorted CaO₆ trigonal prism]. Al1, Al2, Al3 and Al5 have 4 O at 1.74 to 1.79 Å [AlO₄ tetrahedron, angles 99 to 117°]. Al4 has 4 O (1 at 1.73 and 3 at 1.78 Å) [AlO₄ tetrahedron, angles 97 to 122°]. O1 has 2 Ca at 2.12 Å (180° apart). O2, O3, O4, O8 and O9 have 2 Al at 1.74 to 1.79 Å (135 to 137° apart) and 2 Ca at 2.33 to 2.53 Å. O5 has 2 Al at 1.75 and 1.76 Å (136° apart) and 1 Ca at 2.29 Å. O6 and O7 have 1 Al at 1.73 to 1.74 Å and 3 Ca at 2.33 to 2.47 Å. The shortest Ca–Al distance is 3.09 Å, Al–Al 3.25 Å and Ca–Ca 3.43 Å.", "Formation energy: −3.072 eV per atom, from fcc Ca (space group Fm-3m), fcc Al (space group Fm-3m) and O₂ molecules.", "Magnetism: no moments survive from a start with parallel spins.", "Band gap (PBEsol): 2.06 eV, direct, at Γ."]}, "run_times": {"this_calculation": ["The learned potential PET-MAD, first guess at the structure, which DFT may not use (59 atoms): 22 s on 4 vCPUs (AMD EPYC).", "PBEsol single point, 2 runs (59 atoms): 12 s (16 k-points, spin-polarised) and 40 s (4×4×4 k-mesh) on 16 vCPUs (AMD EPYC).", "PBEsol relaxation (59 atoms, 16 k-points, 5 steps): 17 s on 16 vCPUs (Intel Xeon).", "PBEsol single point with band energies, 2 runs (59 atoms, 16 k-points): 13 s (bands at 3 k-points) and 17 s (bands at 14 k-points) on 16 vCPUs.", "Together these used 28 vCPU-minutes."]}}